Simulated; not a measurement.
{"material": "GaN with Y on 8.33% of the cation sites, as a (0001) film at 0% biaxial strain", "series": ["GaN with 4 X on cation sites, in a cell of 48 formula units, as a film at 0% strain: the element X changes", "Wurtzites with 4 Y on cation sites, in a cell of 48 formula units, as a film at 0% strain: the host changes", "GaN with n Y on cation sites, in a cell of 48 formula units, as a film at 0% strain: the number n changes", "GaN with 4 Y on cation sites, in a cell of 48 formula units, as a film: the strain changes"], "method": "Plane-wave PAW DFT in our DFT code, with static nuclei, in a neutral periodic cell of 48 formula units, Ga44Y4N48. Structures were searched with the learned potential PET-MAD, which also proposed the steps, and relaxed on r²SCAN+rVV10's forces at the k-point (¼, ¼, ¼). Values in r²SCAN, PBEsol and LDA are each relaxed again in that functional, on its own lattice, and HSE06's are single points on the r²SCAN+rVV10 structures. Energies, gaps and charges are taken on four k-points that include Γ, after a search for lower electronic states, which also tries spin in the main method, and in the others if the gap is narrow. A gap is between the last filled and the first empty level there, a defect's included. The smooth cutoff is centred at 570 eV, or 510 eV in HSE06. The film is a bulk cell with no surfaces, whose plane is held at this strain from the same composition's stress-free wurtzite phase (positive is tensile). Its height is free. The cations are in one fixed quasi-random arrangement. Coordinations are Hoppe's effective ones, with their weighted bond lengths. The layered structure is the wurtzite's own cell, relaxed with each column's mean buckling held at zero, so it needn't be a minimum. Two cells' levels are lined up by the mean electrostatic potential at their N atoms. There is no vibrational, surface or interface energy.", "known_errors": ["The checks against measurements give mean differences, for r²SCAN+rVV10 unless another method is named. Our marks were set beforehand. A value's is in brackets, and changes between compositions or stresses have to be within 50% of their size, with 80% going the right way.", "The lattice constant a, against AlScN and GaScN films: 0.8% off on 13 values (mark 1%); the changes are 31% off; 9 of 9 go the right way. This met our marks.", "The ratio c/a, against AlScN, AlBN, GaScN and ZnMgO films: 0.9% off on 20 values (mark 1.5%); the changes are 33% off; 12 of 12 go the right way. This met our marks.", "The HSE06 gap, against AlScN, AlBN, AlYN and ZnMgO films: 12% off on 13 values (mark 10%); the changes are 39% off; 7 of 8 go the right way. This missed our marks.", "The dopant's share past which rock salt is lower than wurtzite, against where it first appears in films: 33% off on 4 values (mark 25%). This missed our marks. It's 49% against 35 to 40% in AlScN, 37% against 58% in ZnMgO, and 19% against 30% in AlCrN.", "Other dopants weren't checked, nor the effects of vacancies or strain.", "VASP's r²SCAN+rVV10 differs by 1% on 7 energies (of 339 meV per formula unit on average).", "In undoped crystals, on 33 energies (of 350 meV per formula unit on average), the differences from the RPA are 3% for r²SCAN+rVV10, 5% for r²SCAN, 9% for PBEsol, 6% for LDA and 4% for HSE06.", "A doped cell's stress-free phases are searched twice, the second time harder. So a lower form may remain.", "Another quasi-random arrangement of the dopants changed 36 energies between phases by 5% on average, and 27 meV per formula unit at most."], "energy_over_the_wurtzite_phase_meV_per_formula_unit": {"layered hexagonal (held flat)": {"r²SCAN+rVV10": 507.8, "r²SCAN": 499.1, "PBEsol": 480.9, "LDA": 505.8, "HSE06": 505.6, "methods_agree_on_the_sign": "yes"}}, "lowest_of_these": {"r²SCAN+rVV10": "wurtzite", "r²SCAN": "wurtzite", "PBEsol": "wurtzite", "LDA": "wurtzite", "HSE06": "wurtzite"}, "changes": {"from": "GaN with Y on 8.33% of the cation sites, stress-free", "the layered hexagonal (held flat) phase's energy over the wurtzite phase's, in meV per formula unit": {"r²SCAN+rVV10": 92.0, "r²SCAN": 77.0, "PBEsol": 89.3, "LDA": 99.1, "HSE06": 88.0, "methods_agree_on_the_sign": "yes"}, "the wurtzite phase's gap, in eV": {"r²SCAN+rVV10": 0.0, "r²SCAN": 0.0, "PBEsol": 0.0, "LDA": 0.0, "HSE06": 0.0, "methods_agree_on_the_sign": "too close to tell"}, "the wurtzite phase's last filled and first empty levels, in eV": {"HSE06": [0.0, 0.0]}}, "phases": {"wurtzite": {"search": "PET-MAD relaxed 17 starts, of which 17 kept this phase, and r²SCAN+rVV10 refined 1.", "r²SCAN+rVV10": {"a_A": 3.232, "c_A": 5.211, "c_over_a": 1.612, "mean_u": 0.3794, "least_and_most_buckling_of_a_column_A": [0.48, 0.68], "volume_per_cation_site_A3": 23.56, "by_element": {"Ga": {"coordination": 4.0, "bond_A": 1.952, "bader_charge_e": 1.65}, "Y": {"coordination": 4.0, "bond_A": 2.2, "bader_charge_e": 2.0}, "N": {"coordination": 3.9, "bond_A": 1.961, "bader_charge_e": -1.68}}, "mean_stress_in_the_plane_GPa": 0.0}, "r²SCAN": {"a_A": 3.239, "c_A": 5.221}, "PBEsol": {"a_A": 3.236, "c_A": 5.219}, "LDA": {"a_A": 3.206, "c_A": 5.172}, "gap_eV": {"r²SCAN+rVV10": 2.35, "r²SCAN": 2.34, "PBEsol": 1.9, "LDA": 2.13, "HSE06": 3.21}}, "layered hexagonal (held flat)": {"r²SCAN+rVV10": {"a_A": 3.232, "c_A": 5.112, "c_over_a": 1.582, "mean_u": 0.5, "least_and_most_buckling_of_a_column_A": [0.0, 0.0], "volume_per_cation_site_A3": 23.12, "by_element": {"Ga": {"coordination": 3.1, "bond_A": 1.856, "bader_charge_e": 1.68}, "Y": {"coordination": 4.3, "bond_A": 2.181, "bader_charge_e": 2.0}, "N": {"coordination": 2.9, "bond_A": 1.86, "bader_charge_e": -1.71}}, "mean_stress_in_the_plane_GPa": -16.5}, "r²SCAN": {"a_A": 3.239, "c_A": 5.193}, "PBEsol": {"a_A": 3.236, "c_A": 5.122}, "LDA": {"a_A": 3.206, "c_A": 5.056}, "gap_eV": {"r²SCAN+rVV10": 2.26, "r²SCAN": 2.22, "PBEsol": 1.79, "LDA": 2.05, "HSE06": 3.08}, "last_filled_and_first_empty_levels'_shifts_from_the_wurtzite_phase_eV": {"HSE06": [0.28, 0.15]}}}, "r²SCAN+rVV10_structure_of_the_wurtzite_phase": {"cell_A": [[9.695, 0.0, 0.0], [0.0, 11.195, 0.0], [0.0, 0.0, 10.421]], "fractional_positions": {"Ga": "0.9991 0.0022 0.0002; 0.1651 0.2505 0.9986; 0.0015 0.1669 0.2509; 0.1574 0.4146 0.2468; 0.9939 0.9996 0.5008; 0.1600 0.2516 0.5008; 0.9997 0.1673 0.7497; 0.1634 0.4187 0.7534; 0.9982 0.5007 0.9999; 0.1644 0.7495 0.0000; 0.0027 0.6673 0.2506; 0.1593 0.9156 0.2460; 0.9931 0.4981 0.5015; 0.1584 0.7539 0.5008; 0.0005 0.6653 0.7498; 0.1625 0.9161 0.7562; 0.3321 0.0003 0.0030; 0.5004 0.2470 0.0051; 0.3294 0.1722 0.2473; 0.5069 0.4076 0.2500; 0.5067 0.2445 0.4960; 0.3307 0.1604 0.7537; 0.3312 0.5017 0.0104; 0.4956 0.7527 0.9947; 0.3287 0.6790 0.2482; 0.5018 0.9204 0.2453; 0.5063 0.7537 0.5065; 0.3275 0.6701 0.7519; 0.5008 0.9171 0.7549; 0.6686 0.0005 0.9996; 0.8340 0.2489 0.0002; 0.6701 0.1637 0.2499; 0.8364 0.4102 0.2510; 0.6748 0.9974 0.4997; 0.8336 0.2487 0.4999; 0.6689 0.1592 0.7491; 0.8390 0.4155 0.7516; 0.6688 0.4957 0.0018; 0.8391 0.7535 0.9973; 0.8389 0.9209 0.2499; 0.6777 0.4991 0.5042; 0.8354 0.7504 0.5052; 0.6721 0.6700 0.7526; 0.8362 0.9175 0.7509", "Y": "0.3336 0.9993 0.4923; 0.5000 0.4117 0.7488; 0.3291 0.5040 0.4779; 0.6663 0.6692 0.2453", "N": "0.0004 0.0050 0.1867; 0.1639 0.2513 0.1851; 0.9981 0.1637 0.4397; 0.1403 0.4079 0.4307; 0.0004 0.0018 0.6897; 0.1674 0.2506 0.6910; 0.9998 0.1672 0.9374; 0.1663 0.4178 0.9434; 0.9962 0.5018 0.1871; 0.1629 0.7503 0.1862; 0.9978 0.6631 0.4401; 0.1432 0.9110 0.4308; 0.0002 0.4993 0.6899; 0.1627 0.7531 0.6898; 0.0005 0.6655 0.9370; 0.1646 0.9166 0.9442; 0.3298 0.0030 0.1958; 0.5014 0.2433 0.1910; 0.3306 0.1886 0.4316; 0.5236 0.4079 0.4403; 0.3298 0.9946 0.7050; 0.4995 0.2245 0.6811; 0.3326 0.1671 0.9424; 0.4963 0.4159 0.9601; 0.3334 0.5020 0.2055; 0.4816 0.7621 0.1774; 0.3333 0.6968 0.4340; 0.5241 0.9098 0.4305; 0.3163 0.5094 0.6900; 0.4999 0.7502 0.6957; 0.3304 0.6661 0.9406; 0.5006 0.9199 0.9415; 0.6703 0.9996 0.1865; 0.8360 0.2462 0.1885; 0.6720 0.1615 0.4374; 0.8343 0.4131 0.4386; 0.6694 0.9947 0.6890; 0.8323 0.2491 0.6889; 0.6669 0.1670 0.9383; 0.8346 0.4145 0.9389; 0.6709 0.4814 0.1858; 0.8534 0.7614 0.1822; 0.6690 0.6651 0.4570; 0.8350 0.9139 0.4385; 0.6861 0.5081 0.6899; 0.8376 0.7529 0.6930; 0.6677 0.6668 0.9457; 0.8343 0.9189 0.9377"}}, "run_times": ["one phase's search with PET-MAD, and its r²SCAN+rVV10 relaxations in our DFT code (96 atoms): 141 s on 4 vCPUs (AMD EPYC).", "one phase's search with PET-MAD, and its r²SCAN+rVV10 relaxations in our DFT code (96 atoms): 112 s on 8 vCPUs (AMD EPYC).", "one phase's r²SCAN+rVV10 relaxations in our DFT code as a clamped film, with starts and steps from PET-MAD (96 atoms): 80 s on 8 vCPUs (AMD EPYC).", "one route's r²SCAN+rVV10 relaxations and elastic bands in our DFT code, with starts and steps from PET-MAD (96 atoms): 989 s on 8 vCPUs (Intel Xeon).", "r²SCAN+rVV10 single points in our DFT code, with a search for lower electronic states and Bader charges (96 atoms): 967 s on 8 vCPUs (Intel Xeon).", "the phases, bands and saddle relaxed again in r²SCAN, in our DFT code, with steps from PET-MAD (96 atoms): 1,016 s on 8 vCPUs (Intel Xeon).", "r²SCAN single points in our DFT code, with a search for lower electronic states (96 atoms): 742 s on 8 vCPUs (Intel Xeon).", "the phases, bands and saddle relaxed again in PBEsol, in our DFT code, with steps from PET-MAD (96 atoms): 401 s on 8 vCPUs (Intel Xeon).", "PBEsol single points in our DFT code, with a search for lower electronic states (96 atoms): 150 s on 8 vCPUs (Intel Xeon).", "the phases, bands and saddle relaxed again in LDA, in our DFT code, with steps from PET-MAD (96 atoms): 423 s on 8 vCPUs (AMD EPYC).", "LDA single points in our DFT code, with a search for lower electronic states (96 atoms): 116 s on 8 vCPUs (Intel Xeon).", "HSE06 single points in our DFT code, with a search for lower electronic states (96 atoms): 1,453 s on 16 vCPUs (AMD EPYC)."]}